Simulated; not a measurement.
{"material": "amorphous SiO₂/largely crystalline HfO₂ with an oxide layer of Li", "family": "dipole layers between amorphous silica and largely crystalline hafnia", "design": {"dopant": "Li", "codopant": null, "share": 50}, "added_cations_1e14_per_cm2": {"Li": 7.26}, "method": "Learned potentials made this structure. NEP89 quenched the two films, and PET-MAD relaxed them, and then, with every mass set to 25 u, melted the middle of the stack at 5000 K, held it at 3200 K for 4.5 ps, cooled it to 1400 K in 9 ps and then to 100 K, and relaxed it. r²SCAN at 500 eV (PAW, Γ point, dipole correction) then relaxed it for up to 12 steps, towards 0.12 eV/Å. Atoms tagged 0 stayed where the potentials put them, and those tagged 2 moved as one body. The undoped stacks' and crystalline oxides' values were calculated beforehand in the DFT code, with the same PAW files. A threshold shift is the vacuum step of a blank, which is the same stack with a layer of HfO₂, less this stack's.", "check_against_measurements": "This method missed its check: for six elements, differences between mean shifts were 0.32 V off, where 0.25 was allowed and predicting no change gives 0.44. That supports a large change's direction, and not its size. The other quantities are unchecked. No measured shift was compared for Li.", "limits": "There is no silicon channel, gate metal or fixed charge, and the layer was put at the interface by hand. The potentials have no explicit long-range electrostatics. PET-MAD's energies favour large dipoles more than r²SCAN's do, so it probably exaggerates differences between layers. The slab's free faces can set its gap. The melt's height is fixed by an assumed volume for each oxide, which the added thickness mostly repeats.", "note": "This is one small glass. Its step scatters from glass to glass by 0.6 to 1.2 V, depending on the layer, so only the mean of many is a prediction. A state's shares are as the DFT code divides it among the atoms, and another division would give other shares.", "zero_of_the_shifts": "The blank only adds HfO₂ to HfO₂, which should shift nothing, yet its vacuum step lies 0.26 ± 0.05 V from that of the stack with no layer, for an unknown cause. So the zero of these shifts is unsure by about that much, and those from the blank were mostly more negative than the measured ones.", "threshold_shift_of_all_cells_V": {"mean": -0.852, "standard_error": 0.079, "cells": 126, "mean_from_the_stack_with_no_layer": -0.586}, "r2SCAN": {"vacuum_step_hafnia_less_silica_eV": -0.449, "slab_gap_eV": 4.217, "highest_filled_state_shares": {"Si": 0.06, "O": 0.92, "Hf": 0.0, "Li": 0.02}, "lowest_empty_state_shares": {"Si": 0.0, "O": 0.39, "Hf": 0.6, "Li": 0.0}, "threshold_shift_V": -1.643, "largest_force_left_eV_per_angstrom": 0.066, "dopants": {"Li": {"effective_coordination_number": 3.2, "oxygen_bond_angstrom": 1.964, "share_of_its_oxygens_on_Si": 0.46, "share_of_its_oxygens_on_Hf": 0.71}}, "Si_O_Si_bridges": 43, "oxygens_on_one_Si": 10, "O_O_bonds": 0}, "structure_from_the_learned_potentials": {"cell_angstrom": [10.5, 10.5, 27.0], "elements": "Si O Si Si Si O O O O Si O O Si O O O O O Si O O Si O O Si Si O Si O Si O O O O Si O O Si O Si O O O Si Si O Si Si Si O Si O O O Si O O O O O O O O Si O O O O O Si O O O Hf Hf Hf Hf Hf Hf O Hf O Hf O O O O O Hf Hf O O O O Hf O O O Hf O O O O O Hf O O O O Hf Hf Hf Hf O O O O O O O O Hf O Hf O O O Hf O O O O Hf O O O O Hf O Hf O O Hf O Li O O O Li Li Li Li Li Li Li O", "tags": "111101100011101111100011001001100010010001111001001111000110010000110111121221211111212122211222211112121211212212112211112112211122112222221222111111111111", "positions_angstrom": [[8.365, 8.888, 11.908], [6.94, 9.299, 12.754], [4.839, 8.809, 10.175], [2.459, 7.552, 9.294], [8.864, 7.868, 6.172], [10.08, 2.402, 11.764], [1.841, 6.757, 10.568], [5.533, 2.681, 6.509], [7.373, 4.471, 5.869], [2.384, 2.802, 8.725], [1.797, 1.818, 12.234], [8.955, 3.961, 10.199], [5.277, 5.289, 11.629], [10.433, 10.126, 8.4], [5.262, 10.343, 10.224], [8.847, 1.329, 9.599], [8.195, 8.688, 10.272], [3.265, 1.655, 9.486], [7.547, 7.675, 9.16], [9.747, 3.645, 5.22], [7.304, 3.575, 8.313], [9.928, 2.061, 5.6], [3.265, 8.897, 9.718], [1.946, 8.893, 18.217], [4.35, 5.27, 8.629], [6.373, 3.944, 7.02], [9.506, 9.999, 12.275], [0.784, 9.171, 7.388], [3.167, 4.187, 8.51], [2.172, 5.949, 11.984], [1.44, 4.475, 11.811], [6.188, 0.344, 5.49], [8.029, 0.079, 7.336], [1.421, 7.861, 8.073], [1.112, 2.975, 11.362], [2.064, 2.247, 7.261], [4.922, 0.519, 7.843], [5.915, 2.339, 11.653], [10.311, 8.581, 6.251], [8.949, 4.845, 6.002], [3.718, 6.763, 8.708], [1.667, 6.638, 13.313], [3.79, 5.72, 12.182], [8.422, 4.66, 8.836], [4.791, 1.109, 9.359], [1.906, 10.106, 6.705], [2.13, 1.106, 6.128], [8.773, 2.429, 10.766], [5.07, 1.144, 6.343], [5.334, 5.141, 7.36], [5.371, 8.779, 13.133], [4.778, 8.292, 11.703], [5.673, 2.296, 9.991], [7.908, 6.086, 9.461], [7.746, 10.481, 5.73], [3.649, 1.097, 5.544], [9.071, 6.394, 5.497], [5.186, 5.166, 10.005], [6.513, 6.155, 12.178], [9.815, 1.931, 7.229], [0.899, 1.515, 5.129], [1.84, 0.109, 14.184], [9.45, 4.824, 7.559], [9.256, 0.728, 8.168], [8.181, 7.773, 7.657], [7.981, 8.925, 5.29], [5.569, 3.822, 12.176], [7.554, 2.199, 11.74], [8.751, 1.072, 5.013], [3.224, 10.221, 14.933], [5.951, 7.988, 9.278], [1.13, 2.954, 9.731], [0.168, 6.182, 16.316], [7.075, 9.09, 21.558], [6.92, 5.036, 17.806], [8.825, 6.506, 20.459], [5.322, 1.254, 20.457], [3.638, 4.848, 17.671], [5.322, 6.503, 20.46], [4.306, 9.843, 13.777], [5.397, 2.36, 16.702], [5.45, 7.585, 14.219], [8.847, 1.933, 16.366], [3.384, 6.315, 16.23], [1.821, 10.385, 21.928], [4.063, 3.628, 16.083], [0.078, 5.097, 19.98], [1.822, 6.265, 18.358], [0.074, 9.092, 21.559], [1.822, 6.504, 20.464], [0.07, 10.346, 19.975], [1.922, 0.892, 18.354], [7.039, 0.72, 16.191], [3.571, 10.342, 19.973], [0.074, 3.84, 21.561], [7.074, 2.367, 20.169], [1.821, 2.691, 21.984], [5.13, 1.329, 12.516], [7.443, 6.706, 14.035], [5.269, 1.015, 18.307], [8.807, 6.021, 18.291], [8.825, 7.941, 21.986], [8.8, 7.453, 12.461], [5.322, 10.382, 21.929], [6.956, 10.122, 17.895], [0.074, 7.623, 20.169], [7.184, 3.338, 16.57], [8.29, 8.3, 14.978], [8.821, 10.383, 21.933], [1.812, 7.503, 16.738], [8.824, 1.255, 20.458], [3.574, 9.09, 21.557], [0.202, 10.176, 17.867], [1.823, 7.944, 21.987], [3.8, 0.81, 16.045], [3.057, 8.979, 15.956], [7.075, 10.34, 19.973], [3.572, 7.616, 20.171], [5.334, 6.211, 18.237], [7.264, 6.243, 16.151], [9.228, 1.402, 14.402], [0.163, 0.79, 13.25], [0.073, 2.374, 20.166], [3.579, 10.106, 17.857], [0.159, 8.711, 16.412], [7.074, 7.617, 20.17], [8.82, 5.132, 21.93], [8.993, 7.478, 16.642], [8.771, 1.036, 18.278], [8.594, 8.937, 17.923], [5.323, 2.69, 21.983], [3.57, 5.09, 19.977], [0.27, 4.856, 17.912], [5.331, 9.022, 17.619], [7.071, 5.091, 19.975], [3.572, 2.367, 20.169], [5.321, 5.132, 21.933], [3.572, 3.839, 21.56], [8.825, 2.691, 21.986], [1.82, 1.256, 20.455], [1.903, 3.774, 17.811], [5.324, 7.942, 21.984], [7.074, 3.838, 21.558], [1.823, 5.134, 21.94], [3.428, 0.919, 12.509], [0.165, 1.031, 16.486], [9.787, 3.658, 16.685], [8.844, 5.386, 13.854], [9.847, 4.726, 15.147], [1.714, 2.134, 16.961], [10.295, 6.745, 13.415], [7.778, 10.244, 14.49], [5.128, 7.402, 16.543], [3.564, 6.405, 14.29], [8.375, 5.627, 11.748], [5.329, 3.693, 18.229]]}, "structure_after_r2SCAN": {"cell_angstrom": [10.5, 10.5, 27.0], "elements": "Si O Si Si Si O O O O Si O O Si O O O O O Si O O Si O O Si Si O Si O Si O O O O Si O O Si O Si O O O Si Si O Si Si Si O Si O O O Si O O O O O O O O Si O O O O O Si O O O Hf Hf Hf Hf Hf Hf O Hf O Hf O O O O O Hf Hf O O O O Hf O O O Hf O O O O O Hf O O O O Hf Hf Hf Hf O O O O O O O O Hf O Hf O O O Hf O O O O Hf O O O O Hf O Hf O O Hf O Li O O O Li Li Li Li Li Li Li O", "tags": "111101100011101111100011001001100010010001111001001111000110010000110111121221211111212122211222211112121211212212112211112112211122112222221222111111111111", "positions_angstrom": [[8.45, 8.638, 11.793], [7.113, 9.16, 12.672], [4.831, 8.682, 10.086], [2.412, 7.473, 9.317], [8.864, 7.868, 6.172], [10.144, 2.265, 11.715], [1.786, 6.586, 10.525], [5.533, 2.681, 6.509], [7.373, 4.471, 5.869], [2.384, 2.802, 8.725], [1.91, 1.677, 12.168], [9.084, 3.974, 10.138], [5.156, 5.018, 11.607], [10.433, 10.126, 8.4], [5.128, 10.238, 10.242], [8.818, 1.332, 9.604], [8.151, 8.616, 10.184], [3.322, 1.699, 9.483], [7.485, 7.625, 9.093], [9.747, 3.645, 5.22], [7.304, 3.575, 8.313], [9.928, 2.061, 5.6], [3.2, 8.779, 9.86], [2.183, 8.222, 17.889], [4.35, 5.27, 8.629], [6.373, 3.944, 7.02], [9.712, 9.63, 12.086], [0.784, 9.171, 7.388], [3.167, 4.187, 8.51], [2.143, 5.862, 11.993], [1.488, 4.346, 11.891], [6.188, 0.344, 5.49], [8.029, 0.079, 7.336], [1.421, 7.861, 8.073], [1.177, 2.865, 11.375], [2.064, 2.247, 7.261], [4.922, 0.519, 7.843], [5.981, 2.216, 11.665], [10.311, 8.581, 6.251], [8.949, 4.845, 6.002], [3.718, 6.763, 8.708], [1.633, 6.612, 13.282], [3.774, 5.708, 12.164], [8.426, 4.652, 8.823], [4.797, 1.036, 9.372], [1.906, 10.106, 6.705], [2.13, 1.106, 6.128], [8.829, 2.468, 10.751], [5.07, 1.144, 6.343], [5.334, 5.141, 7.36], [5.581, 8.547, 12.95], [5.127, 7.972, 11.497], [5.824, 2.087, 10.002], [7.822, 6.041, 9.416], [7.746, 10.481, 5.73], [3.649, 1.097, 5.544], [9.071, 6.394, 5.497], [5.184, 5.098, 9.984], [6.535, 5.525, 12.226], [9.815, 1.931, 7.229], [0.899, 1.515, 5.129], [1.95, -0.28, 13.961], [9.45, 4.824, 7.559], [9.256, 0.728, 8.168], [8.181, 7.773, 7.657], [7.981, 8.925, 5.29], [5.008, 3.477, 12.012], [7.591, 2.554, 11.734], [8.751, 1.072, 5.013], [3.312, 9.705, 14.666], [5.911, 8.011, 9.038], [1.149, 2.924, 9.741], [0.375, 5.547, 16.047], [7.286, 8.391, 21.28], [7.118, 4.381, 17.559], [9.036, 5.807, 20.181], [5.534, 0.556, 20.178], [3.836, 4.205, 17.37], [5.534, 5.805, 20.182], [4.374, 9.52, 13.45], [5.601, 1.73, 16.43], [5.664, 7.361, 14.03], [9.042, 1.347, 16.142], [3.654, 5.734, 15.955], [2.033, 9.686, 21.649], [4.288, 3.004, 15.786], [0.289, 4.399, 19.701], [2.047, 5.604, 18.052], [0.285, 8.394, 21.28], [2.034, 5.806, 20.185], [0.282, 9.648, 19.696], [2.124, 0.224, 18.076], [7.245, 0.108, 15.942], [3.783, 9.643, 19.694], [0.285, 3.142, 21.282], [7.286, 1.668, 19.89], [2.033, 1.992, 21.706], [5.525, 1.09, 12.622], [7.526, 6.218, 13.927], [5.487, 0.353, 18.033], [9.01, 5.357, 18.013], [9.036, 7.243, 21.707], [8.735, 7.139, 12.246], [5.534, 9.684, 21.651], [7.159, 9.474, 17.623], [0.286, 6.924, 19.89], [7.381, 2.73, 16.316], [8.463, 7.781, 14.831], [9.033, 9.685, 21.655], [2.012, 6.848, 16.404], [9.036, 0.556, 20.18], [3.785, 8.392, 21.279], [0.405, 9.534, 17.592], [2.035, 7.246, 21.709], [3.917, 0.215, 15.829], [3.186, 8.363, 15.542], [7.287, 9.642, 19.695], [3.784, 6.918, 19.893], [5.535, 5.544, 17.996], [7.362, 5.679, 15.944], [9.398, 1.003, 14.165], [0.333, 0.459, 13.029], [0.284, 1.676, 19.887], [3.78, 9.445, 17.587], [0.34, 8.07, 16.166], [7.286, 6.918, 19.891], [9.032, 4.434, 21.652], [9.204, 6.851, 16.428], [8.976, 0.38, 18.016], [8.797, 8.279, 17.716], [5.535, 1.992, 21.704], [3.781, 4.391, 19.699], [0.497, 4.211, 17.629], [5.529, 8.379, 17.334], [7.282, 4.392, 19.696], [3.784, 1.669, 19.891], [5.533, 4.433, 21.654], [3.784, 3.14, 21.282], [9.036, 1.993, 21.708], [2.032, 0.558, 20.176], [2.109, 3.113, 17.471], [5.535, 7.243, 21.705], [7.285, 3.14, 21.28], [2.035, 4.435, 21.661], [3.699, 1.019, 12.645], [0.344, 0.402, 16.222], [9.964, 3.069, 16.403], [9.045, 5.059, 13.647], [10.055, 4.181, 14.832], [1.968, 1.446, 16.654], [10.259, 6.638, 13.346], [7.944, 9.671, 14.39], [5.406, 6.714, 16.447], [3.89, 6.412, 14.14], [8.468, 5.318, 11.633], [5.509, 3.035, 17.959]]}, "run_times": ["melt and quench of 2 cells with the learned potential PET-MAD, 64 runs (156 atoms): 1,979 to 5,468 s each on 4 vCPUs (AMD EPYC, Intel Xeon).", "r²SCAN relaxation, 126 runs (156 atoms): 79 to 797 s each on 16 vCPUs (AMD EPYC, Intel Xeon).", "HSE06 single point, 4 runs (156 atoms): 360 to 636 s each on 16 vCPUs (AMD EPYC, Intel Xeon)."]}